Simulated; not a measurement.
{"formula": "Zr3Sn2S8", "space_group": "C2/m", "property": "orbital make-up of the electronic states", "method": {"name": "r²SCAN+rVV10, with Löwdin's projections of the states", "program": "our DFT code", "known_error": "In our tests on 61 crystals, our DFT code and VASP agreed within 0.05 eV on a centre and 1 point on a share nine times in ten, but another choice of orbitals often changes a share by 10 to 60% of itself, and typically moves a centre by 0.1 eV, or by 0.3 for an early metal's d and 0.7 for a metal's p."}, "notes": ["Our DFT code projects the states on free atoms' orbitals, made orthogonal by Löwdin's method, and our own script averages over energy, so counts and shares are approximate.", "A shell's centre is the mean energy of the middle 80% of its filled states, over all its element's atoms, and its marks are the means around their 10% and 90% points. Its count includes its share of the bonds, so a formally empty shell has one too.", "Energies are from the valence-band top, and states are counted down to −17 eV. A shell may have gaps between its marks, so its centre is a mean and needn't be a level. Weight in a distant band can pull a mark far out, and the centre too.", "The shares of the highest filled and the lowest empty state are means over any states that are degenerate with them. Those within 0.3 eV can differ, since a flatter band nearby can outweigh that state.", "The rest of the states lies in shells that aren't named, such as most elements' outer s, or in no orbital, as between the atoms. Most metals' empty p shells aren't projected on, so their neighbours' counts and shares take in part of that weight.", "These states are calculated without spin–orbit coupling, which would split Sn 5p."], "caution": "The crystal's structure or ground state is in some doubt; see the notes after the results.", "values": {"filled_shells": {"Zr 4d": {"electrons_per_atom": 2.6, "centre_eV": null, "lower_mark_eV": null, "upper_mark_eV": -1.5}, "Sn 5s": {"electrons_per_atom": 1.9, "centre_eV": -5.44, "lower_mark_eV": -9.1, "upper_mark_eV": -0.6}, "Sn 5p": {"electrons_per_atom": 1.5, "centre_eV": null, "lower_mark_eV": null, "upper_mark_eV": -2.0}, "S 3p": {"electrons_per_atom": 4.6, "centre_eV": -2.99, "lower_mark_eV": -4.9, "upper_mark_eV": -1.3}}, "shares_within_0.3_eV_of_the_valence_band_top_percent": {"S 3p": 60, "Sn 5s": 24, "Zr 4d": 10, "Sn 5p": 2, "the rest": 4}, "shares_within_0.3_eV_of_the_conduction_band_bottom_percent": {"Zr 4d": 75, "S 3p": 11, "Sn 5p": 8, "Sn 5s": 1, "the rest": 5}, "shares_of_the_highest_filled_state_percent": {"S 3p": 62, "Sn 5s": 25, "Zr 4d": 9, "Sn 5p": 1, "the rest": 3}, "shares_of_the_lowest_empty_state_percent": {"Zr 4d": 80, "Sn 5p": 9, "S 3p": 5, "Sn 5s": 1, "the rest": 5}}, "structure": {"cell": {"a": 13.908, "b": 7.414, "c": 6.462, "beta": 107.97}, "sites": [["Zr", "2a", 0, 0, 0], ["Zr", "4h", 0, 0.2597, 0.5], ["Sn", "4i", 0.272, 0, 0.8459], ["S", "4i", 0.1067, 0, 0.4004], ["S", "4i", 0.3849, 0, 0.5569], ["S", "8j", 0.1118, 0.2363, 0.8998]], "relaxed_in": "r²SCAN+rVV10", "starting_structure": "a calculated one from the Alexandria database"}, "ground_state": {"method": "r²SCAN+rVV10", "program": "our DFT code", "energy_above_hull_meV_per_atom": 64, "magnetic_order": "none"}, "notes_on_the_results": {"notes": ["Part of Zr 4d lies far down, among the s bands, which pull its lower mark down to −10.7 eV, and can pull its centre too, which comes out at −3.90 eV, so neither is given as a value.", "Part of Sn 5p lies far down, among the s bands, which pull its lower mark down to −12.9 eV, and can pull its centre too, which comes out at −5.09 eV, so neither is given as a value.", "The remaining notes are on the crystal's structure and ground state.", "At its size, the gap in r²SCAN+rVV10 is typically 20 to 40% too narrow, by our tests, and can be under half the real one."]}, "run_times": {"this_property": ["Our DFT code, r²SCAN+rVV10 single point with density of states (13 atoms, 5×5×5 k-mesh, 9×9×9 k-mesh for the density of states): 38 s on 16 vCPUs (AMD EPYC)."]}}